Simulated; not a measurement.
{"formula": "Na2CuCdF6", "space_group": "P2_1/c", "property": "electric field gradients and quadrupole couplings", "method": {"name": "r²SCAN+U (U = 3 eV on Cu)", "program": "dft", "known_error": "In our tests on 74 crystals, none a known magnet or with a U, 83 quadrupole couplings lay typically 10% from the measured ones, but small ones can be far off, and in four salts with nearly degenerate d orbitals Fe's Mössbauer splittings were mostly 1.6 to 3 times too large."}, "notes": ["The gradients are for atoms at rest. Vzz is the tensor's principal value of largest size. A coupling is the size of eQVzz/h, for the isotope's tabulated quadrupole moment Q (Stone, IAEA, INDC(NDS)-0833, 2021). A site's number counts its element's sites in the structure's order.", "The gradients are those of the magnetic state, whose order, uneven filling of the orbitals or slight distortion can give a site a gradient or an asymmetry that the structure's symmetry forbids. Where it makes a site's atoms differ, the largest is given. An NQR line leaves out the hyperfine field of that order, which would split it.", "The remaining notes are on the crystal's structure and ground state.", "In our tests on five chlorides and bromides, the gap in r²SCAN with a U was up to 1.5 eV too narrow. We have tested no fluoride, whose gap may be several eV too narrow.", "r²SCAN+U can choose the wrong magnetic order, or give one to a crystal that really has none."], "caution": "Some of these results are doubtful; see the notes after them.", "values": {"sites": {"Na": {"Vzz_1e21_V_per_m2": 0.93, "asymmetry": 0.8, "isotope": "23Na", "quadrupole_coupling_size_MHz": 2.35, "highest_NQR_line_MHz": 1.29}, "Cu": {"Vzz_1e21_V_per_m2": -24.9, "asymmetry": 0.02, "Vzz_axis": "at 89° to its shortest bond (to F)", "isotope": "63Cu", "quadrupole_coupling_size_MHz": 133, "highest_NQR_line_MHz": 66.3}, "Cd": {"Vzz_1e21_V_per_m2": -7.21, "asymmetry": 0.47}, "F1": {"Vzz_1e21_V_per_m2": 8.91, "asymmetry": 0.19}, "F2": {"Vzz_1e21_V_per_m2": 8.97, "asymmetry": 0.14}, "F3": {"Vzz_1e21_V_per_m2": 6.45, "asymmetry": 0.2}}}, "structure": {"cell": {"a": 5.457, "b": 5.643, "c": 9.638, "beta": 120.93}, "sites": [["Na", "4e", 0.2145, 0.0628, 0.7393], ["Cu", "2a", 0, 0, 0], ["Cd", "2d", 0.5, 0, 0.5], ["F", "4e", 0.1069, 0.2148, 0.4343], ["F", "4e", 0.205, 0.6852, 0.4238], ["F", "4e", 0.3876, 0.0647, 0.2518]], "relaxed_in": "r²SCAN+U (U = 3 eV on Cu)", "starting_structure": "a calculated one from the Alexandria database"}, "ground_state": {"method": "r²SCAN+U", "program": "dft", "energy_above_hull_meV_per_atom": 33, "magnetic_order": "antiferromagnetic"}, "notes_on_the_results": {"notes": ["Among the atoms of Cu, Vzz lies along 2 different directions.", "By Löwdin's projections, Cu's d orbitals hold 9.15 electrons, and dxy + dx²−y² − (dxz + dyz)/2 − dz² is −0.79, with z along the axis of Vzz. These counts move charge from anions to cations, so they compare only between sites with like neighbours, and to about 0.03 electron. A positive imbalance makes Vzz more positive, but uneven p orbitals, which aren't counted, often outweigh it.", "Where the asymmetry is near 1, Vzz's sign and axis say little.", "The remaining notes are on the crystal's structure and ground state.", "The electrons with a U may settle in several states, and this is the lowest that a search found in this cell."]}, "run_times": {"this_property": ["r²SCAN+U single point with electric field gradients (40 atoms, 96 k-points, spin-polarised): 56 s on 16 vCPUs (Intel Xeon).", "r²SCAN+U single point (40 atoms, 96 k-points, spin-polarised): 3.4 min on 16 vCPUs (Intel Xeon).", "Together these used 69 vCPU-minutes."]}}